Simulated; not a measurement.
{"formula": "Li2PbPuBr8", "space_group": "P-1", "property": "effective masses", "method": {"name": "r²SCAN+rVV10 without spin–orbit coupling or phonons, as the bare bands' conductivity masses, averaged over each edge's carriers at 300 K", "program": "The DFT code and BoltzTraP2 26.3.1", "known_error": "We have no test on magnets or on bands as narrow as its electrons', whose masses depend strongly on the functional, and whose real carriers often hop as small polarons."}, "notes": ["A carrier's mass is the harmonic mean over directions.", "The distance to the next band is the least at one k-point, among the states within 0.1 eV of the edge.", "A density-of-states mass is that of one band with both spins which would hold as many carriers.", "The moments are held in their order, which a real crystal may have lost at 300 K. Another order, even of nearly the same energy, can halve or double a heavy mass.", "Values are capped at 50 mₑ. A heavier mass is only rough, and the interpolation's noise can make it far too light.", "In reality an actinide's 5f bands are much changed by spin–orbit coupling and by correlation, which are left out, so the figures for any edge that is made of them are only a rough guide.", "Coordinates of k are in the reciprocal axes of the conventional cell.", "The remaining notes are on the crystal's structure and ground state.", "A partly filled 5f shell has several states in r²SCAN, and a calculation can end in one that is up to 0.1 eV per atom above the lowest, with another gap and another ranking of the magnetic orders.", "r²SCAN puts the filled 5f levels of plutonium too high and the empty ones too low, so the real gap may be much wider than r²SCAN's, as it was by 1.5 to 2 eV in our tests of three dioxides.", "r²SCAN+rVV10 can choose the wrong magnetic order, or give one to a crystal that really has none."], "caution": "Some of these results are doubtful; see the notes after them.", "values": {"electron_mass_mₑ": 13, "electron_masses_by_direction_mₑ": {"at 23° from the normal to the ac plane": 5.7, "at 18° from a": 27, "at 10° from the normal to the ab plane": "over 50"}, "electron_density_of_states_mass_mₑ": 6.3, "effective_density_of_conduction_states_at_300_K_per_cm3": 4e+20, "conduction_bottom_at": "zone-boundary point k = (0, 0.5, 0)", "distance_to_the_next_conduction_band_of_its_spin_eV": 0.2, "distance_to_the_conduction_bottom_of_the_other_spin_eV": 1.24, "hole_mass_mₑ": 1.9, "hole_masses_by_direction_mₑ": {"at 5° from c": 0.96, "at 10° from [1−10]": 2.8, "at 12° from [110]": 6.0}, "hole_density_of_states_mass_mₑ": 2.0, "effective_density_of_valence_states_at_300_K_per_cm3": 7.1e+19, "valence_top_at": "zone-boundary point k = (0.5, 0, −0.5)", "distance_to_the_next_valence_band_of_its_spin_eV": 0.1, "distance_to_the_valence_top_of_the_other_spin_eV": 0.02}, "structure": {"cell": {"a": 6.716, "b": 6.92, "c": 8.634, "alpha": 72.17, "beta": 89.82, "gamma": 78.62}, "sites": [["Li", "2i", 0.4585, 0.3532, 0.1768], ["Pb", "1a", 0, 0, 0], ["Pu", "1b", 0, 0, 0.5], ["Br", "2i", 0.0921, 0.2721, 0.2036], ["Br", "2i", 0.1246, 0.2383, 0.6689], ["Br", "2i", 0.3774, 0.7524, 0.5386], ["Br", "2i", 0.4174, 0.7384, 0.0685]], "relaxed_in": "r²SCAN+rVV10", "starting_structure": "a calculated one from the Alexandria database"}, "ground_state": {"method": "r²SCAN+rVV10", "program": "dft", "energy_above_hull_meV_per_atom": 44, "magnetic_order": "ferromagnetic", "kind_of_order_is_decided_in_this_method": false}, "notes_on_the_results": {"notes": ["Electrons, whose edge lies at the zone-boundary point k = (0, 0.5, 0): 5.69 mₑ at 23° from the normal to the ac plane, 27.0 at 18° from a and 60 at 10° from the normal to the ab plane, with a harmonic mean of 13.1. Their density-of-states mass, that of one band with both spins which would hold as many carriers as all their valleys do, is 6.32 mₑ. At the edge's own wavevector, the next band of its spin lies 0.28 eV higher. Among the states within 0.1 eV of the edge, that vertical distance falls to about 0.20 eV. The other spin's edge lies about 1.24 eV higher.", "HSE06 puts the valence top at zone-boundary point k = (0, 0, 0.5), so the holes' masses may differ from these.", "The gap of these bands, 0.69 eV, is well under HSE06's, 1.44, so their edges may be other states than the real ones, or have other shapes.", "The remaining notes are on the crystal's structure and ground state.", "The ground state's moments on plutonium are the spins alone, without the orbital moments that spin–orbit coupling brings. The real moments on plutonium, and their order, may be quite different, or they may vanish.", "The magnetic order is undecided, since the lowest states are too close to rank with confidence.", "The gap depends on the order: in r²SCAN+rVV10 and on the same k-points, another state, with opposed spins and no net moment, has a gap that is 0.11 eV wider."]}, "run_times": {"this_property": ["r²SCAN+rVV10 single point with band energies, 5 runs (12 atoms, 120 k-points, spin-polarised): from 2.3 min (bands at 263 k-points) to 3.5 min (bands at 320 k-points) on 16 vCPUs (Intel Xeon), summing to 15 min.", "BoltzTraP2, band interpolation and Boltzmann transport (12 atoms, 8 bands, 592 irreducible k-points): 6 s on 4 vCPUs (Intel Xeon).", "Together these used 4.0 vCPU-hours."]}}